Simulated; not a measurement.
{"formula": "SbOF", "space_group": "Pnma", "property": "orbital make-up of the electronic states", "method": {"name": "r²SCAN+rVV10, with Löwdin's projections of the states", "program": "our DFT code", "known_error": "In our tests on 61 crystals, our DFT code and VASP agreed within 0.05 eV on a centre and 1 point on a share nine times in ten, but another choice of orbitals often changes a share by 10 to 60% of itself, and typically moves a centre by 0.1 eV, or by 0.3 for an early metal's d and 0.7 for a metal's p."}, "notes": ["Our DFT code projects the states on free atoms' orbitals, made orthogonal by Löwdin's method, and our own script averages over energy, so counts and shares are approximate.", "A shell's centre is the mean energy of the middle 80% of its filled states, over all its element's atoms, and its marks are the means around their 10% and 90% points. Its count includes its share of the bonds, so a formally empty shell has one too.", "What a shell has below the lowest energy that is counted, as in the 2s bands of N, O and F, is left out, so its count can be short.", "Energies are from the valence-band top, and states are counted down to −12 eV, or −17 for Sb 5s. A shell may have gaps between its marks, so its centre is a mean and needn't be a level. Weight in a distant band can pull a mark far out, and the centre too.", "The shares of the highest filled and the lowest empty state are means over any states that are degenerate with them. Those within 0.3 eV can differ, since a flatter band nearby can outweigh that state.", "The rest of the states lies in shells that aren't named, such as most elements' outer s, or in no orbital, as between the atoms.", "These states are calculated without spin–orbit coupling, which would split Sb 5p.", "The remaining notes are on the crystal's structure and ground state.", "A crystal with this formula and space group has been made, but this one began from another, predicted structure, and needn't have the same arrangement of atoms.", "The gap in r²SCAN+rVV10 is typically 20 to 30% too narrow, by our tests."], "structure": {"cell": {"a": 12.062, "b": 3.518, "c": 4.068}, "sites": [["Sb", "4c", 0.1474, 0.25, 0.2116], ["O", "4c", 0.251, 0.25, 0.595], ["F", "4c", 0.4125, 0.25, 1.0154]], "relaxed_in": "r²SCAN+rVV10", "starting_structure": "a calculated one from the Materials Project"}, "values": {"filled_shells": {"Sb 5s": {"electrons_per_atom": 1.6, "centre_eV": -5.84, "lower_mark_eV": -9.2, "upper_mark_eV": -0.4}, "Sb 5p": {"electrons_per_atom": 1.4, "centre_eV": -3.73, "lower_mark_eV": -5.8, "upper_mark_eV": -0.5}, "O 2p": {"electrons_per_atom": 5.0, "centre_eV": -3.31, "lower_mark_eV": -7.4, "upper_mark_eV": -0.8}, "F 2p": {"electrons_per_atom": 5.6, "centre_eV": -3.71, "lower_mark_eV": -5.7, "upper_mark_eV": -1.9}}, "shares_within_0.3_eV_of_the_valence_band_top_percent": {"O 2p": 38, "Sb 5s": 29, "Sb 5p": 17, "F 2p": 14, "the rest": 2}, "shares_within_0.3_eV_of_the_conduction_band_bottom_percent": {"Sb 5p": 73, "Sb 5s": 7, "O 2p": 6, "F 2p": 2, "the rest": 11}, "shares_of_the_highest_filled_state_percent": {"O 2p": 50, "Sb 5s": 27, "Sb 5p": 12, "F 2p": 9, "the rest": 2}, "shares_of_the_lowest_empty_state_percent": {"Sb 5p": 75, "Sb 5s": 9, "O 2p": 6, "the rest": 10}}, "ground_state": {"method": "r²SCAN+rVV10", "program": "our DFT code", "energy_above_hull_meV_per_atom": 57, "magnetic_order": "none"}, "notes_on_the_results": {"notes": ["The remaining notes are on the crystal's structure and ground state.", "The crystal lies 57 meV per atom above another structure of this formula, a measured one (COD 1528321) in space group Pnma too, whose strongest bonds, judged by their lengths, form chains."]}, "run_times": {"this_property": ["Our DFT code, r²SCAN+rVV10 single point with density of states (12 atoms, 126 k-points, 1,120-point k-mesh for the density of states): 17 s on 16 vCPUs (AMD EPYC)."]}}